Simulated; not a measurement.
{"formula": "NaCuPO4", "space_group": "P2_1/c", "property": "effective masses", "method": {"name": "r²SCAN without spin–orbit coupling or phonons, as the bare bands' conductivity masses, averaged over each edge's carriers at 300 K", "program": "The DFT code and BoltzTraP2 26.3.1"}, "notes": ["A carrier's mass is the harmonic mean over directions.", "The distance to the next band is the least at one k-point, among the states within 0.1 eV of the edge.", "The moments are held in their order, which a real crystal may have lost at 300 K. Another order, even of nearly the same energy, can halve or double a heavy mass.", "Coordinates of k are in the reciprocal axes of the conventional cell.", "The remaining notes are on the crystal's structure and ground state.", "r²SCAN can choose the wrong magnetic order, or give one to a crystal that really has none."], "caution": "Some of these results are doubtful; see the notes after them.", "structure": {"cell": {"a": 5.01, "b": 8.874, "c": 7.983, "beta": 120.29}, "sites": [["Na", "4e", 0.1527, 0.1429, 0.696], ["Cu", "2a", 0, 0, 0], ["Cu", "2d", 0.5, 0, 0.5], ["P", "4e", 0.3486, 0.6764, 0.3018], ["O", "4e", 0.075, 0.6247, 0.3242], ["O", "4e", 0.2913, 0.6062, 0.1093], ["O", "4e", 0.3427, 0.6484, 0.7842], ["O", "4e", 0.3319, 0.1345, 0.029]], "relaxed_in": "r²SCAN", "starting_structure": "a measured one from the Crystallography Open Database"}, "values": {"electron_mass_mₑ": 12, "electron_masses_by_direction_mₑ": {"at 7° from c": 5.2, "along b": 24, "at 7° from the normal to the bc plane": 44}, "electron_density_of_states_mass_mₑ": 12, "effective_density_of_conduction_states_at_300_K_per_cm3": 1.1e+21, "conduction_bottom_at": "zone-boundary point k = (0, 0, 0.5)", "distance_to_the_next_conduction_band_of_its_spin_eV": 0.23, "hole_mass_mₑ": 3.6, "hole_masses_by_direction_mₑ": {"at 14° from the normal to the ab plane": 2.6, "along b": 4.0, "at 14° from a": 5.0}, "hole_density_of_states_mass_mₑ": 3.4, "effective_density_of_valence_states_at_300_K_per_cm3": 1.6e+20, "valence_top_at": "Γ", "distance_to_the_next_valence_band_of_its_spin_eV": 0.58}, "ground_state": {"method": "r²SCAN", "program": "dft", "energy_above_hull_meV_per_atom": 0, "magnetic_order": "antiferromagnetic"}, "notes_on_the_results": {"notes": ["HSE06 puts the conduction bottom at zone-boundary point k = (0.5, 0.5, −0.5), so the electrons' masses may differ from these.", "The gap of these bands, 1.15 eV, is well under HSE06's, 3.74, but HSE06 can overstate the gaps of such compounds, so either may be the nearer.", "The remaining notes are on the crystal's structure and ground state.", "Without a U, the gap in r²SCAN of a compound with moments on an open d shell can be several times too narrow."], "on_the_method": {"known_error": "We have no test on magnets or on bands as narrow as its electrons' and holes', whose masses depend strongly on the functional, and whose real carriers often hop as small polarons."}}, "run_times": {"this_property": ["r²SCAN single point with band energies, 6 runs (28 atoms, 144 k-points, spin-polarised): from 31 s (bands at 1 k-point) to 94 s (bands at 320 k-points) on 16 vCPUs (AMD EPYC), summing to 6.6 min.", "BoltzTraP2, band interpolation and Boltzmann transport (28 atoms, 6 bands, 418 irreducible k-points): 5 s on 4 vCPUs (AMD EPYC).", "Together these used 1.8 vCPU-hours."]}}